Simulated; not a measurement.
{"property": "segregation of a dopant, solute or vacancy to a planar fault", "host": "Rh", "host_structure": "fcc", "fault": "intrinsic stacking fault on (1 1 1)", "guest": "Zr on a site of Rh", "series": ["Guests on sites of Rh at the intrinsic stacking fault on (1 1 1) in fcc Rh"], "definition": "A segregation energy is that of the cell with the guest at a site, less that with it at the reference, 12.1 Å from the fault's middle. A negative one means that the fault binds the guest.", "method": "r²SCAN, with plane waves and PAW, in a fixed periodic cell of 132 sites, in which the faults lie 24 Å apart and the guest 9.3 Å from its images. The learned potential PET-MAD, which knows no charge, relaxed 15 starts, with the guest or its neighbours pushed off each site. r²SCAN relaxed every atom, from each ideal site, keeping each start's symmetry. The plane waves faded out smoothly about a cutoff of 450 eV, with Gaussian smearing of 0.2 eV, and energies are taken to zero width. It was relaxed on 4×4×1 k-points, and its energy is on 7×7×2. The DFT code's search for lower electronic states ran on each final structure, on the coarser mesh, and included magnetic ones. PBEsol and RPBE repeated the main sites as single points on r²SCAN's structures, at 360 and 360 eV. The structures were scaled by 0.995 for PBEsol and 1.014 for RPBE, which brings the pure host to that functional's own volume. There is no spin–orbit coupling, and no vibration or temperature. Neighbours are listed out to 3.28 Å, or to 1.22 times the nearest one's distance if that is more.", "known_errors": "No segregation energy has been checked directly. The changes that they imply in an intrinsic fault's energy missed their check against four measured alloys of Cu and Ag, with 5 to 10% of solute: all fell, as measured, but the median error was 75% (8 mJ/m²), and the three of Cu fell too far. Wider or longer cells, or denser k-meshes, moved the energies of ten substitutional solutes in nonmagnetic elemental metals by 0.005 eV (5%) on average, and at most by 0.02. Larger cells weren't tried in compounds. A search with three times the starts and no symmetry changed one of 13 cases drawn at random, none of them an interstitial, by over 0.01 eV. That was Ni in TiN, by 0.06, which can leave its site in several directions. A metal's expansion is an estimate, corrected by the finer mesh's stress and a guessed stiffness, and can differ by 0.05 Å from its relaxed structure's.", "segregation_energy_on_the_site_nearest_the_fault's_middle_eV": {"r2SCAN": -0.219, "PBEsol": -0.21, "RPBE": -0.184}, "agreement": "The methods agree on the sign. They span 0.035, or 17% of their mean size.", "sites": [{"height_ang": -1.11, "segregation_energy_eV": {"r2SCAN": -0.219, "PBEsol": -0.21, "RPBE": -0.184}, "r2SCAN": {"without_the_guest": {"stacking": "hexagonal", "neighbours_ang": "9 Rh at 2.687, 3 Rh at 2.702", "bader_charge_e": -0.01}, "neighbours_ang": "3 Rh at 2.709, 6 Rh at 2.718, 3 Rh at 2.742", "move_off_the_site_ang": 0.05, "bader_charge_e": 1.71, "segregation_on_the_coarser_mesh_eV": -0.303}}, {"height_ang": -3.3, "segregation_energy_eV": {"r2SCAN": -0.153, "PBEsol": -0.133, "RPBE": -0.123}, "r2SCAN": {"without_the_guest": {"stacking": "cubic", "neighbours_ang": "6 Rh at 2.684, 6 Rh at 2.688", "bader_charge_e": 0.01}, "neighbours_ang": "9 Rh at 2.709, 3 Rh at 2.750", "move_off_the_site_ang": 0.04, "bader_charge_e": 1.72, "segregation_on_the_coarser_mesh_eV": -0.194}}, {"height_ang": -5.49, "segregation_energy_eV": {"r2SCAN": 0.036}, "r2SCAN": {"without_the_guest": {"stacking": "cubic", "neighbours_ang": "3 Rh at 2.683, 9 Rh at 2.688", "bader_charge_e": 0.0}, "neighbours_ang": "6 Rh at 2.710, 6 Rh at 2.725", "move_off_the_site_ang": 0.01, "bader_charge_e": 1.72, "segregation_on_the_coarser_mesh_eV": 0.015}}, {"height_ang": -9.88, "segregation_energy_eV": {"r2SCAN": 0.001}, "r2SCAN": {"without_the_guest": {"stacking": "cubic", "neighbours_ang": "12 Rh at 2.688", "bader_charge_e": 0.0}, "neighbours_ang": "6 Rh at 2.710, 6 Rh at 2.725", "move_off_the_site_ang": 0.0, "bader_charge_e": 1.72, "segregation_on_the_coarser_mesh_eV": -0.009}}, {"height_ang": 12.07, "role": "the reference", "stands_at_eV": 0.0, "r2SCAN": {"without_the_guest": {"stacking": "cubic", "neighbours_ang": "12 Rh at 2.688", "bader_charge_e": 0.0}, "neighbours_ang": "6 Rh at 2.710, 6 Rh at 2.725", "move_off_the_site_ang": 0.0, "bader_charge_e": 1.72}}], "change_in_the_fault's_energy_for_each_percent_of_those_sites_mJ_per_m2": {"about": "It's an estimate for dilute guests spread at random, with no segregation. One part sums the energies on the 6 atomic planes of Rh nearest the fault, and is uncertain by about 0.8, from the reference alone. The other is from the fault's own stress, as each per cent changes the lattice by +0.15%, taken as alike along all axes.", "r2SCAN": -19.5, "its_parts": {"from_the_sites": -17.2, "from_the_lattice": -2.3}}, "relaxation_volume_at_the_reference_from_the_cell's_pressure_r2SCAN_ang3": 6.2, "clean_fault_r2SCAN": {"energy_mJ_per_m2": 248, "expansion_along_the_normal_ang": 0.0, "volume_for_each_site_ang3": 13.73}, "perfect_crystal_r2SCAN": {"space_group": "Fm-3m (225)", "unstrained_cell_to_which_the_indices_refer": {"a_ang": 3.801, "b_ang": 3.801, "c_ang": 3.801, "alpha": 90.0, "beta": 90.0, "gamma": 90.0}, "bulk_modulus_at_fixed_shape_and_sites_GPa": 281}, "structures_r2SCAN": {"about": "The atoms are those nearest the guest, in Å from it, with z along the fault's normal.", "cell_ang": [[8.063, -4.655, 0.0], [0.0, 9.311, 0.0], [0.0, 0.0, 24.144]], "at_a_height_of_-1.11_ang": ["Zr 0.000 0.000 0.000", "Rh 1.385 0.800 2.186", "Rh 0.000 -1.599 2.186", "Rh -1.385 0.800 2.186", "Rh 1.357 2.355 -0.047", "Rh 2.718 -0.002 -0.047", "Rh -1.361 -2.353 -0.047", "Rh 1.361 -2.353 -0.047", "Rh -2.718 -0.002 -0.047", "Rh -1.357 2.355 -0.047", "Rh 1.354 0.782 -2.253", "Rh 0.000 -1.564 -2.253", "Rh -1.354 0.782 -2.253", "Rh -2.682 -1.548 2.167", "Rh 2.682 -1.548 2.167", "Rh 0.000 3.097 2.167", "Rh -2.680 -1.547 -2.237", "Rh 2.680 -1.547 -2.237", "Rh 0.000 3.095 -2.237", "Rh 0.000 0.000 4.353", "Rh 1.349 -3.884 2.173", "Rh -2.689 3.110 2.173", "Rh 4.030 2.327 -0.047", "Rh 0.000 -4.654 -0.047", "Rh -4.030 2.327 -0.047", "Rh 1.342 -3.882 -2.246", "Rh -2.691 3.103 -2.246", "Rh -1.343 -0.776 -4.433", "Rh 0.000 1.551 -4.433", "Rh 1.343 -0.776 -4.433"], "at_the_reference": ["Zr 0.000 0.000 0.000", "Rh 1.355 2.347 0.000", "Rh 2.710 0.000 0.000", "Rh -1.355 -2.347 0.000", "Rh 1.355 -2.347 0.000", "Rh -2.710 0.000 0.000", "Rh -1.355 2.347 0.000", "Rh 1.359 0.784 -2.228", "Rh -1.359 -0.784 2.228", "Rh 1.359 -0.784 2.228", "Rh 0.000 -1.569 -2.228", "Rh 0.000 1.569 2.228", "Rh -1.359 0.784 -2.228", "Rh 2.681 1.548 2.193", "Rh -2.681 -1.548 -2.193", "Rh 0.000 -3.096 2.193", "Rh 2.681 -1.548 -2.193", "Rh -2.681 1.548 2.193", "Rh 0.000 3.096 -2.193", "Rh 4.032 2.328 0.000", "Rh 0.000 4.655 0.000", "Rh 4.032 -2.328 0.000", "Rh 2.693 -3.105 2.202", "Rh 1.342 -3.884 -2.202", "Rh -1.342 3.884 2.202", "Rh -2.693 3.105 -2.202", "Rh 1.344 0.776 4.401", "Rh -1.344 -0.776 -4.401", "Rh 0.000 -1.552 4.401", "Rh 1.344 -0.776 -4.401"]}, "run_times": ["r²SCAN relaxation of the perfect crystal, in the DFT code (1 atoms): 13 s on 8 vCPUs (AMD EPYC).", "r²SCAN relaxation of a fault, with single points of it and of the perfect crystal, in the DFT code (11 atoms): 267 s on 16 vCPUs (AMD EPYC).", "a search of a guest's sites and forms on the learned potential PET-MAD (132 atoms): 72 s on 16 vCPUs (AMD EPYC).", "r²SCAN runs of the wide cell without a guest, in the DFT code, 2 runs (132 atoms): 112 to 260 s each on 16 vCPUs (AMD EPYC).", "r²SCAN relaxation and single point of a guest at one site, in the DFT code, 5 runs (132 atoms): 1,182 to 2,400 s each on 16 vCPUs (AMD EPYC, Intel Xeon).", "PBEsol search for the perfect crystal's volume, in the DFT code (1 atoms): 7 s on 8 vCPUs (AMD EPYC).", "PBEsol single points on r²SCAN's structures, in the DFT code, 3 runs (132 atoms): 454 to 863 s each on 16 vCPUs (AMD EPYC, Intel Xeon).", "RPBE search for the perfect crystal's volume, in the DFT code (1 atoms): 8 s on 8 vCPUs (AMD EPYC).", "RPBE single points on r²SCAN's structures, in the DFT code, 3 runs (132 atoms): 526 to 843 s each on 16 vCPUs (AMD EPYC, Intel Xeon)."]}